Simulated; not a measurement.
{"formula": "Rb2PbO3", "space_group": "Pnma", "property": "point defect", "of": {"defect": "Al on Pb's site"}, "method": {"name": "HSE06 supercell at one k-point, with the atoms held where r²SCAN left them after a search in PBEsol, and corrected for its size", "program": "VASP 6.6.1, with our DFT code for the band gap and the permittivities, and pydefect 0.10.1 for the correction"}, "notes": ["Charges from +1 to −1 were calculated, in a supercell of 48 atoms whose images lie 9.6 Å apart. There, at one mean-value k-point, away from Γ, VASP relaxed twelve defect structures with PBEsol, and then, with r²SCAN, the best at each charge that the defect held. A relaxation stops, often at its first step in the second functional, once it is predicted to gain under 4 meV more in the first or 8 meV in the second, and that gain is counted. One that runs out of steps may have up to 50 meV left. The size correction (after Kumagai and Oba) uses a static permittivity of 7.5 to 12.8 by axis.", "VASP then ran HSE06 on three of the defect's structures and on the perfect cell, with the atoms held. Those are the states that were stable in r²SCAN or might become so, and the hybrid hasn't tested any other charge. The valence-band top is the perfect cell's highest level, moved by r²SCAN's step from its k-point to the true top, and the gap of 2.7 eV is HSE06's by our DFT code. These values leave out spin–orbit coupling, which hardly changes the ground state's gap.", "This Al has no valence electron left to give once the defect's charge is −1, so at +1 the further holes are on the host's atoms. Only the nearest neighbours are listed, so longer bonds may be left out.", "In such a compound of Pb, HSE06's gap may be too wide as well as too narrow, and the levels' depths err with it.", "The remaining notes are on the crystal's structure and ground state.", "The gap in r²SCAN is typically 20 to 30% too narrow, by our tests."], "caution": "Some of these results are doubtful; see the notes after them.", "values": {"host_band_gap_eV": 2.74, "stable_charges": [1, 0, -1], "transition_levels": [{"charges": "+1/0", "above_valence_band_eV": 1.65, "below_conduction_band_eV": 1.09}, {"charges": "0/-1", "above_valence_band_eV": 1.99, "below_conduction_band_eV": 0.75}]}, "structure": {"cell": {"a": 6.061, "b": 10.911, "c": 7.392}, "sites": [["Rb", "8d", 0.2346, 0.087, 0.1076], ["Pb", "4c", 0.2657, 0.25, 0.6571], ["O", "4c", 0.3376, 0.25, 0.3885], ["O", "8d", 0.0068, 0.1201, 0.7289]], "relaxed_in": "r²SCAN", "starting_structure": "a measured one from the Crystallography Open Database"}, "ground_state": {"method": "r²SCAN", "program": "our DFT code", "energy_above_hull_meV_per_atom": 0, "magnetic_order": "none"}, "notes_on_the_results": {"notes": ["As the Fermi level rises through the gap, the defect's charge goes from +1 to 0, then −1. (+1/0) lies 1.65 eV above the valence-band top and 1.09 eV below the conduction-band bottom. (0/−1) lies 1.99 eV above the valence-band top and 0.75 eV below the conduction-band bottom.", "Counting from the valence-band top, the study from r²SCAN's energies, in the same gap, has (+1/0) at 1.33 eV; (0/−1) at 1.93 eV.", "At a charge of −1, it has 5 O at 1.75 to 1.98 Å, where Pb had 5 O at 2.03 to 2.20 Å. At a charge of 0, with one unpaired electron and 76% of the atoms' spin on one O, it has 5 O at 1.80 to 1.96 Å, where Pb had 5 O at 2.03 to 2.20 Å. At a charge of +1, it has 5 O at 1.79 to 2.36 Å, where Pb had 5 O at 2.03 to 2.20 Å, and lies 0.4 Å off the site, and one O atom has moved 1.9 Å off its site, and two O have formed a bond of 1.49 Å.", "At a charge of 0, HSE06 leaves a force of 0.8 eV/Å, net of any in the perfect cell, on an atom, so that state might gain up to some tenths of an eV by relaxing.", "At a charge of −1 at least one starting structure didn't settle, or rearranged the whole cell, and is left out."], "on_the_method": {"known_error": "Only two deep acceptors' levels were checked, which were 0.06 and 0.13 eV deeper than measured."}}, "run_times": {"this_property": ["Our DFT code, r²SCAN single point (24 atoms, 24 k-points): 15 s on 4 vCPUs (Intel Xeon).", "Our DFT code, HSE06 single point with band energies (24 atoms, 24 k-points, bands at 1 k-point): 97 s on 16 vCPUs (AMD EPYC).", "Our DFT code, r²SCAN single point with band energies (24 atoms, 54 k-points, bands at 4 k-points): 31 s on 4 vCPUs (Intel Xeon).", "Our DFT code, r²SCAN DFPT Γ-point phonons, permittivity and Born charges with their ground state (24 atoms, 36 k-points, further k-points of its own for the field's response): 3.9 min on 16 vCPUs (Intel Xeon).", "pydefect, finite-size charge corrections, 13 runs: 2 to 5 s each on 4 vCPUs (Intel Xeon), summing to 36 s.", "Its runs, timed or not, include those on the perfect crystal, and the semilocal search for the defect's structures."]}}